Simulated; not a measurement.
{"formula": "Na3La2YSe6", "space_group": "C2/m", "property": "electric field gradients and quadrupole couplings", "method": {"name": "r²SCAN+rVV10", "program": "dft", "known_error": "In our tests on 74 crystals, 83 quadrupole couplings of various elements lay typically 10% from the measured ones, and within 25% four times in five, though small ones can be far off."}, "notes": ["The gradients are for atoms at rest. Vzz is the tensor's principal value of largest size. A coupling is the size of eQVzz/h, for the isotope's tabulated quadrupole moment Q (Stone, IAEA, INDC(NDS)-0833, 2021). A site's number counts its element's sites in the structure's order.", "The remaining notes are on the crystal's structure and ground state.", "The gap in r²SCAN+rVV10 is typically 20 to 30% too narrow, by our tests."], "caution": "Some of these results are doubtful; see the notes after them.", "structure": {"cell": {"a": 18.441, "b": 4.269, "c": 8.456, "beta": 102.3}, "sites": [["Na", "2a", 0, 0, 0], ["Na", "4i", 0.3337, 0, 0.6672], ["La", "4i", 0.3352, 0, 0.171], ["Y", "2c", 0, 0, 0.5], ["Se", "4i", 0.16, 0, 0.5798], ["Se", "4i", 0.168, 0, 0.0796], ["Se", "4i", 0.5004, 0, 0.2673]], "relaxed_in": "r²SCAN+rVV10", "starting_structure": "a calculated one from the Alexandria database"}, "values": {"sites": {"Na1": {"Vzz_1e21_V_per_m2": -0.28, "asymmetry": 0.15, "Vzz_axis": "towards a neighbouring Se", "isotope": "23Na", "quadrupole_coupling_size_MHz": 0.703, "highest_NQR_line_MHz": 0.353}, "Na2": {"Vzz_1e21_V_per_m2": 0.146, "asymmetry": 0.07, "Vzz_axis": "towards a neighbouring Se", "isotope": "23Na", "quadrupole_coupling_size_MHz": 0.367, "highest_NQR_line_MHz": 0.183}, "La": {"Vzz_1e21_V_per_m2": 3.17, "asymmetry": 0.34, "isotope": "139La", "quadrupole_coupling_size_MHz": 15.8, "highest_NQR_line_MHz": 3.34}, "Y": {"Vzz_1e21_V_per_m2": 1.54, "asymmetry": 0.19}, "Se1": {"Vzz_1e21_V_per_m2": 3.06, "asymmetry": 0.4}, "Se2": {"Vzz_1e21_V_per_m2": 0.56, "asymmetry": 0.87}, "Se3": {"Vzz_1e21_V_per_m2": -3.73, "asymmetry": 0.66}}}, "ground_state": {"method": "r²SCAN+rVV10", "program": "dft", "energy_above_hull_meV_per_atom": 8, "magnetic_order": "none"}, "notes_on_the_results": {"notes": ["Where the asymmetry is near 1, Vzz's sign and axis say little."]}, "run_times": {"this_property": ["r²SCAN+rVV10 single point with electric field gradients (12 atoms, 135 k-points): 15 s on 16 vCPUs (Intel Xeon)."]}}